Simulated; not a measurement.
{"formula": "VWPt4", "space_group": "P4/mmm", "property": "relaxed structure and formation energy", "method": {"name": "r²SCAN", "program": "our DFT code", "known_error": "On magnetic metals in our tests, it missed measured formation enthalpies by 0.08 eV per atom and volumes by 2% on average. Its competing phases and elements may have used any of our builds. Put on one zero, their energies agreed within 0.13 meV per atom in nine of ten, but about one magnetic run in fifty ended in another state."}, "notes": ["A learned potential took the relaxation's first steps, and DFT finished it. No distortion of lower symmetry was looked for, except any that an order of spins or orbitals brings, so the crystal may be unstable against one.", "The values with spin–orbit coupling rest on a further run, with no atom moved and the spins started along c. All the others leave it out. In our tests on six compounds, our DFT code and VASP differed by 0.01 eV per atom on average in the coupling's effect on the formation energy.", "The hull is built from a list of measured and predicted phases of these elements, in the same method. Most of those were relaxed by a learned potential and then loosely by DFT, which in a few left the potential's cell as it was.", "In our tests the cohesive energies of 22 transition metals missed by 0.4 eV per atom on average, and a compound carries its elements' errors in proportion.", "The states at the Fermi level are averaged over about 0.1 eV.", "A label such as Pt1 counts that element's sites, in the structure's order.", "The formation energy is relative to bcc V, bcc W and fcc Pt.", "Our list of phases has no other structure of this formula, so none was compared."], "caution": "Some of these results are doubtful; see the notes after them.", "structure": {"cell": {"a": 2.753, "c": 11.864}, "sites": [["V", "1a", 0, 0, 0], ["W", "1d", 0.5, 0.5, 0.5], ["Pt", "2g", 0, 0, 0.3379], ["Pt", "2h", 0.5, 0.5, 0.1554]], "relaxed_in": "r²SCAN", "before_relaxation": {"source": "a calculated one from the Alexandria database", "space_group": "P4/mmm", "cell": {"a": 2.77, "c": 11.903}, "sites": [["V", "1a", 0, 0, 0], ["W", "1d", 0.5, 0.5, 0.5], ["Pt", "2g", 0, 0, 0.3367], ["Pt", "2h", 0.5, 0.5, 0.152]]}}, "values": {"formation_energy_eV_per_atom": -0.448, "energy_above_hull_meV_per_atom": 33, "cohesive_energy_eV_per_atom": 6.34, "band_gap_eV": 0.0, "states_at_fermi_level_per_eV_per_atom": 0.61, "unenhanced_sommerfeld_coefficient_mJ_per_K2_per_mol_of_atoms": 1.44, "density_g_per_cm3": 18.74, "volume_Å3_per_atom": 14.99, "magnetic_order": "antiferromagnetic", "kind_of_order_is_decided_in_this_method": true, "net_moment_μB_per_formula_unit": 0.0, "formation_energy_with_spin_orbit_eV_per_atom": -0.425, "band_gap_with_spin_orbit_eV": 0.0, "states_at_fermi_level_with_spin_orbit_per_eV_per_atom": 0.65, "dimensions_of_bonding": 3, "is_polar": false, "nearest_neighbours_Å": {"V–Pt": 2.68, "W–Pt": 2.74}, "neighbours": {"V": "8 Pt at 2.68 Å and 4 V at 2.75 Å [cuboctahedron]", "W": "8 Pt at 2.74 Å and 4 W at 2.75 Å [cuboctahedron]", "Pt1": "4 W at 2.74 Å and 8 Pt (4 at 2.75 and 4 at 2.91 Å) [cuboctahedron]", "Pt2": "4 V at 2.68 Å and 8 Pt (4 at 2.75 and 4 at 2.91 Å) [cuboctahedron]"}, "lowest_mixture_of_other_formulas": [{"formula": "VPt2", "space_group": "Immm", "share_of_atoms": 0.5, "formation_energy_eV_per_atom": -0.615, "structure_is_from": "the Materials Project"}, {"formula": "WPt2", "space_group": "Immm", "share_of_atoms": 0.5, "formation_energy_eV_per_atom": -0.348, "structure_is_from": "the Materials Project"}], "energy_above_that_mixture_meV_per_atom": 33}, "notes_on_the_results": {"notes": ["Only some starts reach its moments, and DFT often gives such a metal moments that the real one lacks, so this one's may not be real."]}, "run_times": {"relaxation_and_ground_state": ["The learned potential PET-OMat, first guess at the structure, which DFT may not use (6 atoms): 15 s on 4 vCPUs (AMD EPYC).", "Our DFT code, r²SCAN single point, 14 runs: from 7 s (6 atoms, 324 k-points, light settings) to 29 s (12 atoms, 200 k-points, spin-polarised, light settings) on 4 vCPUs (AMD EPYC), summing to 3.4 min.", "Our DFT code, r²SCAN single point, 4 runs (spin-polarised): from 14 s (24 atoms, 81 k-points, light settings) to 63 s (24 atoms, 392 k-points) on 16 vCPUs (AMD EPYC), summing to 1.9 min.", "Our DFT code, r²SCAN relaxation, 6 runs (6 atoms, 392 k-points, spin-polarised): from 21 s (2 steps) to 30 s (5 steps) on 4 vCPUs (AMD EPYC), summing to 2.6 min.", "Our DFT code, r²SCAN relaxation, 9 runs: from 13 s (6 atoms, 972 k-points, 5 steps) to 78 s (24 atoms, 392 k-points, spin-polarised, 4 steps) on 16 vCPUs (AMD EPYC), summing to 4.6 min.", "Our DFT code, r²SCAN single point with band energies (12 atoms, 784 k-points, bands at 119 k-points, spin-polarised): 32 s on 16 vCPUs (AMD EPYC).", "Our DFT code, r²SCAN single point with density of states (12 atoms, 144 k-points, 1,152-point k-mesh for the density of states, spin-polarised): 21 s on 16 vCPUs (AMD EPYC).", "Our DFT code, r²SCAN+SOC single point with density of states (12 atoms, 144 k-points, 1,152-point k-mesh for the density of states): 55 s on 16 vCPUs (AMD EPYC).", "Together these used 2.7 vCPU-hours."]}}